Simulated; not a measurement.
{"formula": "Zr2TiO6", "space_group": "P4_2/mnm", "property": "shifts of the vibrations at Γ with pressure", "method": {"name": "harmonic modes at Γ, from force constants by perturbation theory in r²SCAN, in cells with 2% less and more volume, with the shape and atoms relaxed", "program": "The DFT code, with our own scripts for the modes and their slopes", "known_error": "In our tests on 14 insulators without moments, half of 62 measured slopes, all under 10 cm⁻¹ per GPa, were met within 0.4, and nine in ten within 1.1."}, "notes": ["A Grüneisen parameter is −d ln ν/d ln V, and a slope is that times the frequency over the bulk modulus, both at zero pressure and 0 K.", "In our tests, two codes' Grüneisen parameters differed by up to 0.15 for lines above 170 cm⁻¹, and mostly by up to 0.4 for those from 90 to 150, and none under 90 was compared. For a line near 90 cm⁻¹ that pressure softens fast, they were −5.9 and −4.4.", "Polar modes are taken at their transverse frequencies.", "The remaining notes are on the crystal's structure and ground state.", "The gap in r²SCAN is typically 20 to 30% too narrow, by our tests."], "structure": {"cell": {"a": 4.776, "c": 9.473}, "sites": [["Zr", "4e", 0, 0, 0.3327], ["Ti", "2a", 0, 0, 0], ["O", "4f", 0.2951, 0.2951, 0], ["O", "8j", 0.3099, 0.3099, 0.3425]], "relaxed_in": "r²SCAN", "starting_structure": "a calculated one from the Alexandria database"}, "values": {"highest_mode_slope_cm-1_per_GPa": 5.5, "highest_mode_gruneisen_parameter": 1.5, "least_gruneisen_parameter_of_modes_from_50_cm-1": -7.5, "modes": [{"frequency_cm-1": 69, "symmetry": "Eu", "allowed_in": "infrared", "gruneisen_parameter": 18.1, "slope_cm-1_per_GPa": 5.8, "kinetic_energy_and_motion": "Ti 50%, Zr 45%"}, {"frequency_cm-1": 78, "symmetry": "Eg", "allowed_in": "Raman", "gruneisen_parameter": -2.9, "slope_cm-1_per_GPa": -1.0, "kinetic_energy_and_motion": "Zr 95%"}, {"frequency_cm-1": 117, "symmetry": "B1u", "allowed_in": "neither Raman nor infrared", "gruneisen_parameter": 2.2, "slope_cm-1_per_GPa": 1.2, "kinetic_energy_and_motion": "Zr 79%, Ti 18%"}, {"frequency_cm-1": 126, "symmetry": "B1g", "allowed_in": "Raman", "gruneisen_parameter": -7.5, "slope_cm-1_per_GPa": -4.3, "kinetic_energy_and_motion": "O 100%"}, {"frequency_cm-1": 169, "symmetry": "Eu", "allowed_in": "infrared", "gruneisen_parameter": 3.8, "slope_cm-1_per_GPa": 3.0, "kinetic_energy_and_motion": "O 69%, Zr 22%"}, {"frequency_cm-1": 190, "symmetry": "A2g", "allowed_in": "neither Raman nor infrared", "gruneisen_parameter": -2.46, "slope_cm-1_per_GPa": -2.2, "kinetic_energy_and_motion": "O 100%"}, {"frequency_cm-1": 207, "symmetry": "A1u", "allowed_in": "neither Raman nor infrared", "gruneisen_parameter": -1.86, "slope_cm-1_per_GPa": -1.8, "kinetic_energy_and_motion": "O 100%"}, {"frequency_cm-1": 218, "symmetry": "Eg", "allowed_in": "Raman", "gruneisen_parameter": 0.9, "slope_cm-1_per_GPa": 0.9, "kinetic_energy_and_motion": "Zr 84%, O 16%"}, {"frequency_cm-1": 225, "symmetry": "A2u", "allowed_in": "infrared", "gruneisen_parameter": 5.8, "slope_cm-1_per_GPa": 6.1, "kinetic_energy_and_motion": "O 71%, Zr 22%; stretches Zr–O"}, {"frequency_cm-1": 262, "symmetry": "Eu", "allowed_in": "infrared", "gruneisen_parameter": 2.45, "slope_cm-1_per_GPa": 3.0, "kinetic_energy_and_motion": "Ti 58%, O 26%, Zr 17%"}, {"frequency_cm-1": 269, "symmetry": "Eu", "allowed_in": "infrared", "gruneisen_parameter": 1.81, "slope_cm-1_per_GPa": 2.3, "kinetic_energy_and_motion": "O 82%"}, {"frequency_cm-1": 276, "symmetry": "Eg", "allowed_in": "Raman", "gruneisen_parameter": 0.08, "slope_cm-1_per_GPa": 0.1, "kinetic_energy_and_motion": "O 84%, Zr 16%"}, {"frequency_cm-1": 285, "symmetry": "B2g", "allowed_in": "Raman", "gruneisen_parameter": 0.94, "slope_cm-1_per_GPa": 1.2, "kinetic_energy_and_motion": "Zr 82%, O 18%"}, {"frequency_cm-1": 300, "symmetry": "A1g", "allowed_in": "Raman", "gruneisen_parameter": 0.99, "slope_cm-1_per_GPa": 1.4, "kinetic_energy_and_motion": "Zr 99%"}, {"frequency_cm-1": 317, "symmetry": "B2u", "allowed_in": "neither Raman nor infrared", "gruneisen_parameter": -0.36, "slope_cm-1_per_GPa": -0.5, "kinetic_energy_and_motion": "O 100%"}, {"frequency_cm-1": 328, "symmetry": "Eu", "allowed_in": "infrared", "gruneisen_parameter": 1.75, "slope_cm-1_per_GPa": 2.7, "kinetic_energy_and_motion": "Ti 45%, Zr 37%, O 18%"}, {"frequency_cm-1": 330, "symmetry": "B1u", "allowed_in": "neither Raman nor infrared", "gruneisen_parameter": 1.19, "slope_cm-1_per_GPa": 1.8, "kinetic_energy_and_motion": "Ti 58%, O 30%"}, {"frequency_cm-1": 358, "symmetry": "A2u", "allowed_in": "infrared", "gruneisen_parameter": 1.6, "slope_cm-1_per_GPa": 2.6, "kinetic_energy_and_motion": "Ti 75%, Zr 22%; stretches Ti–O"}, {"frequency_cm-1": 367, "symmetry": "B1g", "allowed_in": "Raman", "gruneisen_parameter": 0.13, "slope_cm-1_per_GPa": 0.2, "kinetic_energy_and_motion": "O 100%"}, {"frequency_cm-1": 376, "symmetry": "Eu", "allowed_in": "infrared", "gruneisen_parameter": 2.14, "slope_cm-1_per_GPa": 3.7, "kinetic_energy_and_motion": "O 94%"}, {"frequency_cm-1": 395, "symmetry": "Eg", "allowed_in": "Raman", "gruneisen_parameter": 2.0, "slope_cm-1_per_GPa": 3.7, "kinetic_energy_and_motion": "O 96%; stretches Zr–O"}, {"frequency_cm-1": 396, "symmetry": "B1u", "allowed_in": "neither Raman nor infrared", "gruneisen_parameter": 2.26, "slope_cm-1_per_GPa": 4.2, "kinetic_energy_and_motion": "O 97%; stretches Zr–O"}, {"frequency_cm-1": 404, "symmetry": "A2g", "allowed_in": "neither Raman nor infrared", "gruneisen_parameter": 0.19, "slope_cm-1_per_GPa": 0.3, "kinetic_energy_and_motion": "O 100%"}, {"frequency_cm-1": 443, "symmetry": "Eg", "allowed_in": "Raman", "gruneisen_parameter": 2.11, "slope_cm-1_per_GPa": 4.3, "kinetic_energy_and_motion": "O 99%; stretches Ti–O and Zr–O"}, {"frequency_cm-1": 446, "symmetry": "Eu", "allowed_in": "infrared", "gruneisen_parameter": 1.26, "slope_cm-1_per_GPa": 2.6, "kinetic_energy_and_motion": "O 79%; stretches Zr–O"}, {"frequency_cm-1": 470, "symmetry": "Eg", "allowed_in": "Raman", "gruneisen_parameter": 2.24, "slope_cm-1_per_GPa": 4.9, "kinetic_energy_and_motion": "O 99%; stretches Zr–O"}, {"frequency_cm-1": 475, "symmetry": "A1g", "allowed_in": "Raman", "gruneisen_parameter": 1.82, "slope_cm-1_per_GPa": 4.0, "kinetic_energy_and_motion": "O 100%; stretches Zr–O and Ti–O"}, {"frequency_cm-1": 478, "symmetry": "Eu", "allowed_in": "infrared", "gruneisen_parameter": 1.85, "slope_cm-1_per_GPa": 4.1, "kinetic_energy_and_motion": "O 98%; stretches Zr–O"}, {"frequency_cm-1": 505, "symmetry": "A2u", "allowed_in": "infrared", "gruneisen_parameter": 1.33, "slope_cm-1_per_GPa": 3.1, "kinetic_energy_and_motion": "O 97%; stretches Zr–O"}, {"frequency_cm-1": 519, "symmetry": "B2g", "allowed_in": "Raman", "gruneisen_parameter": 2.29, "slope_cm-1_per_GPa": 5.5, "kinetic_energy_and_motion": "O 99%; stretches Ti–O and Zr–O"}, {"frequency_cm-1": 591, "symmetry": "A1g", "allowed_in": "Raman", "gruneisen_parameter": 1.74, "slope_cm-1_per_GPa": 4.8, "kinetic_energy_and_motion": "O 99%; stretches Zr–O"}, {"frequency_cm-1": 605, "symmetry": "B1u", "allowed_in": "neither Raman nor infrared", "gruneisen_parameter": 1.68, "slope_cm-1_per_GPa": 4.7, "kinetic_energy_and_motion": "O 95%; stretches Zr–O"}, {"frequency_cm-1": 682, "symmetry": "B2g", "allowed_in": "Raman", "gruneisen_parameter": 1.0, "slope_cm-1_per_GPa": 3.2, "kinetic_energy_and_motion": "O 83%, Zr 17%; stretches Zr–O"}, {"frequency_cm-1": 711, "symmetry": "B1u", "allowed_in": "neither Raman nor infrared", "gruneisen_parameter": 1.17, "slope_cm-1_per_GPa": 3.9, "kinetic_energy_and_motion": "O 76%, Ti 19%; stretches Ti–O and Zr–O"}, {"frequency_cm-1": 725, "symmetry": "A2u", "allowed_in": "infrared", "gruneisen_parameter": 1.52, "slope_cm-1_per_GPa": 5.1, "kinetic_energy_and_motion": "O 100%; stretches Zr–O"}, {"frequency_cm-1": 727, "symmetry": "A1g", "allowed_in": "Raman", "gruneisen_parameter": 1.61, "slope_cm-1_per_GPa": 5.4, "kinetic_energy_and_motion": "O 100%; stretches Ti–O and Zr–O"}, {"frequency_cm-1": 790, "symmetry": "B2g", "allowed_in": "Raman", "gruneisen_parameter": 1.5, "slope_cm-1_per_GPa": 5.5, "kinetic_energy_and_motion": "O 100%; stretches Zr–O"}], "bulk_modulus_GPa": 216, "percent_change_of_axes_for_1_percent_of_volume": {"a": 0.4, "c": 0.19}}, "ground_state": {"method": "r²SCAN", "program": "dft", "energy_above_hull_meV_per_atom": 66, "magnetic_order": "none"}, "notes_on_the_results": {"notes": ["A separate calculation of its harmonic spectrum, by frozen waves, found no imaginary mode at its own wavevectors."]}, "run_times": {"this_property": ["r²SCAN relaxation in a fixed cell, 5 runs (18 atoms, 192 k-points): from 11 s (4 steps) to 16 s (5 steps) on 16 vCPUs (AMD EPYC), summing to 66 s.", "r²SCAN DFPT Γ-point phonons with their ground state, 3 runs (18 atoms, 75 k-points): 42 to 57 s each on 16 vCPUs (Intel Xeon), summing to 2.5 min.", "Together these used 58 vCPU-minutes."]}}